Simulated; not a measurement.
{"property": "how strain changes a point defect's energies", "host": "L1₂ Al3Sc", "formula": "Al3Sc", "defect": "Cu on a site of Al", "symbol": "Cu_Al", "method": "Plane-wave PAW DFT, in a supercell of 108 sites with 6×6×6 k-points, Methfessel–Paxton smearing of 0.2 eV and the defect's own symmetry, at 0 K and without vibrations, dispersion or spin–orbit coupling. It started on that site and was rattled and relaxed, and no other site was searched. PBEsol relaxed the atoms to 0.005 eV/Å without strain, and to 0.01 at each strain of the series. r²SCAN and RPBE each moved the atoms again, without strain. Each method has its own lattice and elastic constants, and its cutoff's middle is 390 eV in PBEsol, 450 eV in r²SCAN and 390 eV in RPBE. Each relaxed cell was searched for lower electronic states of that symmetry. A strained one starts from the unstrained structure and magnetic order, so another form may come lower under strain. Dipoles come from the stress less the perfect supercell's, averaged over the defect's own symmetry.", "known_error": "On about 4×4×4 k-points the main method (PBEsol, or RPBE in Fe, Co and Ni) missed 63 measured volumes of solutes and vacancies in elemental metals by just over 25% of their mean size on average, with every clear sign right, which narrowly fails a mark that was set beforehand. It was worst in iron and for both vacancies that were checked, whose contractions came out about twice the measured ones. No compound was checked. The series' departures from straight lines depend on the k-mesh, and are unsure.", "definitions": "Strain and stress are positive in tension. The conventional cell's a lies along x and its b in the plane of x and y, and tensors are listed as xx, yy, zz, yz, xz and xy. The elastic dipole is minus the formation energy's slope in the strain, with the atoms' chemical potentials fixed. The relaxation volume is that energy's slope in the pressure, where 1 Å³ is 6.24 meV/GPa. It's the crystal's change of volume at a fixed number of sites. An atom's listed neighbours are only its nearest, and may leave out bonds that are over about a tenth longer. Under biaxial strain the crystal is a film on the named plane with a free face, and under uniaxial stress a bar along the named direction with free sides, both by linear elasticity. Slopes are for the printed orientation under each equivalent plane or direction. The series takes at each sign the one that lowers the energy most, as if the defect could turn.", "notes": [], "host_crystal": {"space_group": "Pm-3m", "a_b_c_Å": {"PBEsol": [4.071, 4.071, 4.071], "r²SCAN": [4.086, 4.086, 4.086], "RPBE": [4.138, 4.138, 4.138]}, "volume_per_atom_Å3": {"PBEsol": 16.87, "r²SCAN": 17.06, "RPBE": 17.71}, "bulk_modulus_GPa": {"PBEsol": 92, "r²SCAN": 94, "RPBE": 83}, "elastic_constants_in_PBEsol_GPa": {"C11": 192, "C12": 42, "C44": 78}}, "structure_in_PBEsol": {"point_group_within_0.04_Å": "4/mmm", "in_words": "One Cu has 8 Al at 2.80 Å and 4 Sc at 2.90 to 2.91 Å, and lies on a site of Al, which in the perfect crystal has 12 neighbours at a mean 2.88 Å.", "nearest_atoms_Å": ["Cu 0.00 0.00 0.00", "Al 1.98 -1.98 0.00", "Al 1.98 0.00 -1.98", "Al 1.98 0.00 1.98", "Al -1.98 -1.98 0.00", "Al -1.98 0.00 -1.98", "Al 1.98 1.98 0.00", "Al -1.98 0.00 1.98", "Al -1.98 1.98 0.00", "Sc 0.00 -2.06 -2.06", "Sc 0.00 -2.06 2.05", "Sc 0.00 2.05 -2.06", "Sc 0.00 2.05 2.05"]}, "Bader_charges_and_volumes_in_PBEsol": "Cu -0.96 e and 18.5 Å³; the perfect host's Al -0.36 e and 18.4 Å³; the perfect host's Sc +1.09 e and 12.2 Å³", "elastic_dipole_eV": {"PBEsol": [-3.3, -1.8, -1.8, 0.0, 0.0, 0.0], "r²SCAN": [-3.0, -1.7, -1.7, 0.0, 0.0, 0.0], "RPBE": [-2.5, -1.4, -1.4, 0.0, 0.0, 0.0]}, "relaxation_volume_Å3": {"PBEsol": -4.0, "r²SCAN": -3.6, "RPBE": -3.4}, "slopes_of_the_formation_energy": {"meV_per_%_of_biaxial_strain": {"(0 0 1), (0 1 0)": {"PBEsol": 43, "r²SCAN": 40, "RPBE": 33}, "(1 0 0)": {"PBEsol": 21, "r²SCAN": 21, "RPBE": 16}}, "meV_per_%_of_strain_under_uniaxial_stress": {"[1 0 0]": {"PBEsol": 27, "r²SCAN": 24, "RPBE": 20}, "[0 1 0], [0 0 1]": {"PBEsol": 9, "r²SCAN": 9, "RPBE": 7}}}, "agreement_of_the_methods": "Each of the defect's volumes and slopes has 3 methods. Of the 5 that aren't close to zero, they agree on every sign, and their range is a median 24% of the largest size.", "series_in_PBEsol": {"hydrostatic_pressure": {"volume_change_%": [-1.5, 0.0, 1.5], "pressure_GPa": [1.42, 0.0, -1.33], "defect": {"change_in_formation_energy_meV": [-35, 0, 34], "mean_distance_from_Cu_to_its_8_nearest_Al_Å": [2.79, 2.804, 2.818]}}, "biaxial_strain_on_(0 0 1)_unless_another_is_named": {"strain_%": [-2.0, -1.0, 0.0, 1.0, 2.0], "stress_GPa": [-4.75, -2.26, 0.0, 2.05, 3.88], "volume_change_per_unit_strain": 1.56, "defect": {"plane": ["(0 0 1)", "(0 0 1)", null, "(1 0 0)", "(1 0 0)"], "change_in_formation_energy_meV": [-94, -45, 0, 21, 41], "mean_distance_from_Cu_to_its_8_nearest_Al_Å": [2.766, 2.785, 2.804, 2.808, 2.81]}}, "uniaxial_stress_along_[1 0 0]_unless_another_is_named": {"strain_%": [-1.0, 0.0, 1.0], "stress_GPa": [-1.79, 0.0, 1.74], "volume_change_per_unit_strain": 0.64, "defect": {"direction": ["[1 0 0]", null, "[0 1 0]"], "change_in_formation_energy_meV": [-28, 0, 8], "mean_distance_from_Cu_to_its_8_nearest_Al_Å": [2.79, 2.804, 2.805]}}}, "run_times": ["PBEsol relaxation, in the DFT code (108 atoms): 23 s on 32 vCPUs (AMD EPYC).", "PBEsol relaxation and search for lower states of the perfect supercell, in the DFT code (108 atoms): 32 s on 32 vCPUs (AMD EPYC).", "PBEsol relaxation and search for lower states, in the DFT code (108 atoms): 152 s on 32 vCPUs (Intel Xeon).", "PBEsol relaxations and searches for lower states under strain of the perfect supercell, in the DFT code, 5 runs (108 atoms): 64 to 221 s each on 32 vCPUs (AMD EPYC).", "PBEsol relaxations and searches for lower states under strain, in the DFT code, 3 runs (108 atoms): 323 to 498 s each on 32 vCPUs (AMD EPYC).", "r²SCAN relaxation and search for lower states of the perfect supercell, in the DFT code (108 atoms): 53 s on 32 vCPUs (AMD EPYC).", "r²SCAN relaxation and search for lower states, in the DFT code (108 atoms): 258 s on 32 vCPUs (AMD EPYC).", "RPBE relaxation and search for lower states of the perfect supercell, in the DFT code (108 atoms): 46 s on 32 vCPUs (AMD EPYC).", "RPBE relaxation and search for lower states, in the DFT code (108 atoms): 192 s on 32 vCPUs (AMD EPYC)."]}